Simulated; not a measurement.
{"formula": "BaZrO3", "space_group": "Pm-3m", "property": "an insulator's gap by GW with its levels iterated, and r²SCAN's screening held", "method": {"name": "evGW₀, starting from the crystal as relaxed in r²SCAN", "program": "VASP 6.6.1; our DFT code", "as_run": ["evGW₀, by VASP on top of our DFT code's G₀W₀, on the structure that r²SCAN relaxed in our DFT code, without spin–orbit coupling or phonons. The levels in G are iterated, while the orbitals and the screening stay r²SCAN's."], "by_quantity": ["band gap, least direct gap: evGW₀"], "in_general": "The quasiparticle levels are put back into the Green's function until they reproduce themselves, while the orbitals and the screening stay r²SCAN's. That suits s and p semiconductors, and fails where r²SCAN's bands are poor. Spin–orbit coupling and phonons are left out. On nine simple solids it missed measured gaps, with phonons' effect removed, by 0.1 eV on average and 0.4 at worst. Our DFT code calculates the first step and VASP the further cycles. Our own scripts extrapolate the first step in plane waves and k-points, add the cycles' change, and interpolate onto denser bands."}, "notes": ["evGW₀, by VASP on top of our DFT code's G₀W₀, on the structure that r²SCAN relaxed in our DFT code, without spin–orbit coupling or phonons. The levels in G are iterated, while the orbitals and the screening stay r²SCAN's."], "structure": {"cell": {"a": 4.205}, "sites": [["Ba", "1a", 0, 0, 0], ["Zr", "1b", 0.5, 0.5, 0.5], ["O", "3c", 0, 0.5, 0.5]], "relaxed_in": "r²SCAN", "starting_structure": "a measured one from the Crystallography Open Database"}, "values": {"band_gap_by_evGW₀_in_eV": 5.4, "least_direct_gap_by_evGW₀_in_eV": 5.71}, "notes_on_the_results": {"notes": ["Band gap by evGW₀: 5.40 eV, indirect, from R to Γ. The least direct gap is 5.71 eV, at Γ.", "Between the two edge states r²SCAN gives a gap of 3.73 eV, one step of GW from it gives 5.16 and evGW₀ gives 5.40.", "One step keeps only the share Z of the correction, 0.76 at the top and 0.82 at the bottom, and iterating the levels restores part of the rest.", "Convergence: the first step is our DFT code's, extrapolated in its k-mesh and basis, with a remainder that is fitted to higher cutoffs in small cells. What the cycles add to it is VASP's, on 32 k-points with the screening cut off at 100 eV. The numerical error is about ±0.09 eV, its largest part from the first step's extrapolations."], "on_the_method": {"caveats": ["The numerical error is about ±0.09 eV, its largest part from the first step's extrapolations."], "uncertainty_of_the_calculation": {"band gap": "0.09 eV"}}}, "run_times": {"this_calculation": ["Our DFT code, G₀W₀@r²SCAN quasiparticle energies with their ground state, 6 runs (5 atoms): from 4 s (2×2×2 k-mesh, 189 bands, 100 eV screening cutoff) to 6.0 min (2×2×2 k-mesh, 1,371 bands, 400 eV screening cutoff) on 4 vCPUs (Intel Xeon), summing to 8.8 min.", "Our DFT code, r²SCAN single point with band energies (5 atoms, 128 k-points, bands at 10 k-points): 1 s on 4 vCPUs (Intel Xeon)."]}}